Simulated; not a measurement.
{"formula": "KOs2O6", "space_group": "Fd-3m", "property": "relaxed structure and ground state", "method": {"name": "r²SCAN", "program": "VASP 6.6.1", "in_general": "The crystal is relaxed with density functional theory in VASP, a plane-wave PAW code, using r²SCAN, a meta-GGA functional, with spin. DFT starts from a learned potential's guess (PET-MAD or PET-OMat) where that lies near the starting structure, and from the starting structure too where the guess goes far. A few collinear magnetic orders are tried wherever a moment survives, and the relaxation keeps the starting symmetry unless such an order lowers it. All this is at 0 K, for perfectly ordered crystals, without zero-point energy, spin–orbit coupling, a Hubbard U or long-range dispersion forces. VASP gives the energies, forces and stresses, and our own optimiser moves the atoms and the cell, with the stress corrected for the finite cutoff.", "caveats": ["The ground state's runs didn't search the filling of the open d or f shell, so a state of lower energy, perhaps with a gap, may have been missed."]}, "caution": "Some of these results are doubtful; see the notes after them.", "values": {"volume_Å3_per_atom": 14.29, "density_g_per_cm3": 6.66, "formation_energy_eV_per_atom": -1.324, "cohesive_energy_eV_per_atom": 5.08, "band_gap_eV": 0.0, "magnetic_order": "antiferromagnetic", "net_spin_moment_μB_per_formula_unit": 0.0, "largest_atomic_spin_moment_μB": 0.7}, "structure": {"origin_choice": 2, "cell": {"a": 10.095}, "sites": [["K", "8a", 0.125, 0.125, 0.125], ["Os", "16d", 0.5, 0.5, 0.5], ["O", "48f", 0.4329, 0.125, 0.125]], "relaxed_in": "r²SCAN", "starting_structure": "a measured one from the Crystallography Open Database", "before_relaxation": {"space_group": "Fd-3m", "origin_choice": 2, "cell": {"a": 10.086}, "sites": [["K", "8a", 0.125, 0.125, 0.125], ["Os", "16d", 0.5, 0.5, 0.5], ["O", "48f", 0.436, 0.125, 0.125]]}}, "measured": ["Measured at an unlisted temperature: a = 10.086 Å (Journal of Solid State Chemistry 179, 336, 2006; COD 1529026). The relaxed volume is 0.3% larger. In the measured cell, the relaxed fractional coordinates put every atom within 0.04 Å of its measured place."], "notes_on_the_results": {"notes": ["Relaxed KOs₂O₆: space group Fd-3m, 18 atoms in the primitive cell, 14.29 Å³ per atom, 6.66 g/cm³", "Neighbours: K has 18 O (6 at 3.11 and 12 at 3.62 Å). Os has 6 O at 1.91 Å [OsO₆ octahedron]. O has 2 Os at 1.91 Å (138° apart) and 3 K (1 at 3.11 and 2 at 3.62 Å). The shortest Os–Os distance is 3.57 Å.", "Formation energy: −1.324 eV per atom, from bcc K (space group Im-3m), hcp Os (space group P6_3/mmc) and O₂ molecules.", "Magnetism: antiferromagnetic, with no net moment. Spins are opposed in 2/3 of the Os–Os pairs at 3.57 Å. The spins form (210) layers 1.1 Å apart, two up and two down. The moments within atomic spheres, whose radii are about 0.4 of each atom's shortest bond and so grow with it, are Os ±0.70; O ±0.06 and 0.00 μB.", "This is the lowest state found from seven collinear starts. On the structure to which parallel spins first relaxed, rougher runs with fewer k-points give the states these energies in meV per Os, by the share of Os–Os pairs that are opposed: 2/3 at 3.57 Å and 2/3 at 6.18 Å, −48; this order (2/3 at 3.57 Å and 1/3 at 6.18 Å), −44; half at 3.57 Å and half at 6.18 Å (0.9 μB on Os), −26; 1/3 at 3.57 Å and 2/3 at 6.18 Å, −24; no moments, 0. With each relaxed and with the full k-points, this state lies 74 meV per Os below the state without moments. The order that is lowest in the list has no final run to set against this one, so the pattern of the opposed spins is in doubt. The list leaves out further states, from +59 up.", "The state without moments gains 17.6 meV per Os by a distortion that changes the crystal's symmetry, to which an opposed order led, and the comparison allows for that.", "This order shifts atoms by up to 0.09 Å, which is averaged out in the structure above.", "Band gap (r²SCAN): none, as the valence and conduction bands overlap, by at least 0.16 eV. The density of states at the Fermi level, averaged over about 0.1 eV, is 0.26 per eV per atom."], "on_the_method": {"caveats": ["The order that is lowest in the list has no final run to set against this one, so the pattern of the opposed spins is in doubt."]}}, "run_times": {"this_calculation": ["VASP, r²SCAN single point, 8 runs: from 3.1 min (18 atoms, 4×4×4 k-mesh, light settings) to 20 min (36 atoms, 32 k-points, light settings) on 4 vCPUs (AMD EPYC), summing to 78 min.", "VASP, r²SCAN single point, 6 runs (36 atoms, spin-polarised): from 8.6 min to 73 min (both of those: 32 k-points, light settings) on 16 vCPUs (AMD EPYC), summing to 2.3 h.", "The learned potential PET-OMat, finite-difference Hessian to precondition DFT's relaxation, 9 runs: from 8 s (18 atoms) to 13 s (36 atoms) on 4 vCPUs (AMD EPYC), summing to 93 s.", "VASP, r²SCAN relaxation, 9 runs: from 7.3 min (18 atoms, 5×5×5 k-mesh, spin-polarised, 1 step) to 51 min (36 atoms, 36 k-points, spin-polarised, 5 steps) on 16 vCPUs, summing to 3.8 h.", "VASP, r²SCAN single point with band energies (36 atoms, 96 k-points, bands at 130 k-points, spin-polarised): 2.1 h on 16 vCPUs (AMD EPYC).", "Together these used 137 vCPU-hours."]}}